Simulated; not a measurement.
{"series": "Selective deposition: Hf(NMe₂)₄ [tetrakis(dimethylamido)hafnium] on a layer of acetone on each surface", "what_changes": "the surface", "about": "These values are gathered from the members' own records, and the series may have further members that aren't given here. A pair of members is compared in the methods that have both. The methods disagree on it if two put it in opposite orders, each by more than any stated margin, and it's otherwise too close to tell if one is within that margin. Signs are counted likewise. A percentage is null where the mean size is within the margin. Agreement between methods doesn't show that they're right.", "quantities": [{"quantity": "the whole precursor's adsorption energy on the full layer, in eV", "methods_and_checks": ["Plane-wave PAW DFT on slabs in the DFT code. Learned potentials proposed the structures, r²SCAN+rVV10 converged them, and any other method is a single point on those. Energies have no zero-point terms. Each member has the fastest of its searched reactions, by transition-state theory at 250 °C and 10 Pa, so the sort can change along the series. A product can fall back until its by-product leaves, or until a further step uses it up, which is assumed to take a second. An H atom that splits off an arriving molecule on a metal is assumed not to return. The layer is one packing in a small periodic cell, on an ideal slab, and a missing molecule repeats in every cell. A real layer has a range of gaps, and boundaries and dirt, and can spread aside to make room. A co-reactant can also change it, as by hydrolysing a silane's remaining ligands. So these numbers don't say whether a real film grows. No barrier in a layer has been checked against a measurement. Forty cases on layers were searched again, from another seed and with twice the effort. In r²SCAN+rVV10, 76 bound states moved by 0.06 eV on average (5% of the binding), and three were lower by 0.2 to 0.9 eV. 126 reactions' tops moved by 0.15 eV (13% of their mean distance from the gas's level): 12 were lower by 0.2 to 1.3 eV, and 14 higher by 0.2 to 1.0. So the fastest rate at 250 °C moved over a hundredfold on 17 of 75 faces. Both searches share their potentials and their rules for sites, and can miss the same path. These are calculated steps on ideal slabs, and no forecast of whether or where a film grows, even where the methods agree. A rule that we built on such steps called 22 of 50 published cases of selective deposition rightly (44%), where always saying “no selectivity” gets 25."], "members": [{"member": "bare Ru(0001)", "r²SCAN+rVV10": -0.73, "rev-vdW-DF2": -0.64, "optB88-vdW": -1.03}, {"member": "bare W(110)", "r²SCAN+rVV10": -0.8, "rev-vdW-DF2": -0.66, "optB88-vdW": -0.96}], "agreement": {"margin": 0.1, "all methods": {"on_each_member's_sign": {"agree": 2, "disagree": 0}, "on_each_pair's_order": {"agree": 0, "disagree": 0, "too_close_to_tell": 1}}, "rev-vdW-DF2 against r²SCAN+rVV10": {"on_each_member's_sign": {"agree": 2, "disagree": 0}, "on_each_pair's_order": {"agree": 0, "disagree": 0, "too_close_to_tell": 1}, "mean_difference": 0.115, "mean_absolute_difference_as_percent_of_the_mean_size": 15.0, "mean_absolute_difference_in_changes_between_members_as_percent_of_their_mean_size": null}, "optB88-vdW against r²SCAN+rVV10": {"on_each_member's_sign": {"agree": 2, "disagree": 0}, "on_each_pair's_order": {"agree": 0, "disagree": 0, "too_close_to_tell": 1}, "mean_difference": -0.23, "mean_absolute_difference_as_percent_of_the_mean_size": 30.1, "mean_absolute_difference_in_changes_between_members_as_percent_of_their_mean_size": null}}}, {"quantity": "the energy of the fastest reaction's top on the full layer, from the reactants, in eV", "methods_and_checks": ["Plane-wave PAW DFT on slabs in the DFT code. Learned potentials proposed the structures, r²SCAN+rVV10 converged them, and any other method is a single point on those. Energies have no zero-point terms. Each member has the fastest of its searched reactions, by transition-state theory at 250 °C and 10 Pa, so the sort can change along the series. A product can fall back until its by-product leaves, or until a further step uses it up, which is assumed to take a second. An H atom that splits off an arriving molecule on a metal is assumed not to return. The layer is one packing in a small periodic cell, on an ideal slab, and a missing molecule repeats in every cell. A real layer has a range of gaps, and boundaries and dirt, and can spread aside to make room. A co-reactant can also change it, as by hydrolysing a silane's remaining ligands. So these numbers don't say whether a real film grows. No barrier in a layer has been checked against a measurement. Forty cases on layers were searched again, from another seed and with twice the effort. In r²SCAN+rVV10, 76 bound states moved by 0.06 eV on average (5% of the binding), and three were lower by 0.2 to 0.9 eV. 126 reactions' tops moved by 0.15 eV (13% of their mean distance from the gas's level): 12 were lower by 0.2 to 1.3 eV, and 14 higher by 0.2 to 1.0. So the fastest rate at 250 °C moved over a hundredfold on 17 of 75 faces. Both searches share their potentials and their rules for sites, and can miss the same path. These are calculated steps on ideal slabs, and no forecast of whether or where a film grows, even where the methods agree. A rule that we built on such steps called 22 of 50 published cases of selective deposition rightly (44%), where always saying “no selectivity” gets 25."], "members": [{"member": "bare Ru(0001)", "note": "Hf(NMe₂)₄ → C₈H₂₃HfN₄* + H*, by C–H scission. Its product has a HfC₈H₂₃N₄ with no bond to the face or the layer. Whether that would stay wasn't calculated. Somewhere on its path inhibitors have moved across the face, with no barrier calculated for that.", "r²SCAN+rVV10": 0.79, "rev-vdW-DF2": 0.9, "optB88-vdW": 0.57}, {"member": "bare W(110)", "note": "Hf(NMe₂)₄ → C₈H₂₃HfN₄* + H*, by C–H scission. Its product has a HfC₈H₂₃N₄ with no bond to the face or the layer. Whether that would stay wasn't calculated.", "r²SCAN+rVV10": 1.12, "rev-vdW-DF2": 1.28, "optB88-vdW": 1.03}], "agreement": {"margin": 0.1, "all methods": {"on_each_member's_sign": {"agree": 2, "disagree": 0}, "on_each_pair's_order": {"agree": 1, "disagree": 0}}, "rev-vdW-DF2 against r²SCAN+rVV10": {"on_each_member's_sign": {"agree": 2, "disagree": 0}, "on_each_pair's_order": {"agree": 1, "disagree": 0}, "mean_difference": 0.135, "mean_absolute_difference_as_percent_of_the_mean_size": 14.1, "mean_absolute_difference_in_changes_between_members_as_percent_of_their_mean_size": 15.2}, "optB88-vdW against r²SCAN+rVV10": {"on_each_member's_sign": {"agree": 2, "disagree": 0}, "on_each_pair's_order": {"agree": 1, "disagree": 0}, "mean_difference": -0.155, "mean_absolute_difference_as_percent_of_the_mean_size": 16.2, "mean_absolute_difference_in_changes_between_members_as_percent_of_their_mean_size": 39.4}}}, {"quantity": "the whole precursor's adsorption energy on the layer with one molecule missing, in eV", "methods_and_checks": ["Plane-wave PAW DFT on slabs in the DFT code. Learned potentials proposed the structures, r²SCAN+rVV10 converged them, and any other method is a single point on those. Energies have no zero-point terms. Each member has the fastest of its searched reactions, by transition-state theory at 250 °C and 10 Pa, so the sort can change along the series. A product can fall back until its by-product leaves, or until a further step uses it up, which is assumed to take a second. An H atom that splits off an arriving molecule on a metal is assumed not to return. The layer is one packing in a small periodic cell, on an ideal slab, and a missing molecule repeats in every cell. A real layer has a range of gaps, and boundaries and dirt, and can spread aside to make room. A co-reactant can also change it, as by hydrolysing a silane's remaining ligands. So these numbers don't say whether a real film grows. No barrier in a layer has been checked against a measurement. Forty cases on layers were searched again, from another seed and with twice the effort. In r²SCAN+rVV10, 76 bound states moved by 0.06 eV on average (5% of the binding), and three were lower by 0.2 to 0.9 eV. 126 reactions' tops moved by 0.15 eV (13% of their mean distance from the gas's level): 12 were lower by 0.2 to 1.3 eV, and 14 higher by 0.2 to 1.0. So the fastest rate at 250 °C moved over a hundredfold on 17 of 75 faces. Both searches share their potentials and their rules for sites, and can miss the same path. These are calculated steps on ideal slabs, and no forecast of whether or where a film grows, even where the methods agree. A rule that we built on such steps called 22 of 50 published cases of selective deposition rightly (44%), where always saying “no selectivity” gets 25."], "members": [{"member": "bare Ru(0001)", "r²SCAN+rVV10": -1.21, "rev-vdW-DF2": -0.86, "optB88-vdW": -1.19}, {"member": "bare W(110)", "r²SCAN+rVV10": -0.95, "rev-vdW-DF2": -0.79, "optB88-vdW": -1.1}], "agreement": {"margin": 0.1, "all methods": {"on_each_member's_sign": {"agree": 2, "disagree": 0}, "on_each_pair's_order": {"agree": 0, "disagree": 0, "too_close_to_tell": 1}}, "rev-vdW-DF2 against r²SCAN+rVV10": {"on_each_member's_sign": {"agree": 2, "disagree": 0}, "on_each_pair's_order": {"agree": 0, "disagree": 0, "too_close_to_tell": 1}, "mean_difference": 0.255, "mean_absolute_difference_as_percent_of_the_mean_size": 23.6, "mean_absolute_difference_in_changes_between_members_as_percent_of_their_mean_size": 73.1}, "optB88-vdW against r²SCAN+rVV10": {"on_each_member's_sign": {"agree": 2, "disagree": 0}, "on_each_pair's_order": {"agree": 0, "disagree": 0, "too_close_to_tell": 1}, "mean_difference": -0.065, "mean_absolute_difference_as_percent_of_the_mean_size": 7.9, "mean_absolute_difference_in_changes_between_members_as_percent_of_their_mean_size": 65.4}}}, {"quantity": "the energy of the fastest reaction's top on the layer with one molecule missing, from the reactants, in eV", "methods_and_checks": ["Plane-wave PAW DFT on slabs in the DFT code. Learned potentials proposed the structures, r²SCAN+rVV10 converged them, and any other method is a single point on those. Energies have no zero-point terms. Each member has the fastest of its searched reactions, by transition-state theory at 250 °C and 10 Pa, so the sort can change along the series. A product can fall back until its by-product leaves, or until a further step uses it up, which is assumed to take a second. An H atom that splits off an arriving molecule on a metal is assumed not to return. The layer is one packing in a small periodic cell, on an ideal slab, and a missing molecule repeats in every cell. A real layer has a range of gaps, and boundaries and dirt, and can spread aside to make room. A co-reactant can also change it, as by hydrolysing a silane's remaining ligands. So these numbers don't say whether a real film grows. No barrier in a layer has been checked against a measurement. Forty cases on layers were searched again, from another seed and with twice the effort. In r²SCAN+rVV10, 76 bound states moved by 0.06 eV on average (5% of the binding), and three were lower by 0.2 to 0.9 eV. 126 reactions' tops moved by 0.15 eV (13% of their mean distance from the gas's level): 12 were lower by 0.2 to 1.3 eV, and 14 higher by 0.2 to 1.0. So the fastest rate at 250 °C moved over a hundredfold on 17 of 75 faces. Both searches share their potentials and their rules for sites, and can miss the same path. These are calculated steps on ideal slabs, and no forecast of whether or where a film grows, even where the methods agree. A rule that we built on such steps called 22 of 50 published cases of selective deposition rightly (44%), where always saying “no selectivity” gets 25."], "members": [{"member": "bare Ru(0001)", "note": "Hf(NMe₂)₄ → C₈H₂₃HfN₄* + H*, by C–H scission. Somewhere on its path inhibitors have moved across the face, with no barrier calculated for that.", "r²SCAN+rVV10": -0.75, "rev-vdW-DF2": -0.35, "optB88-vdW": -0.69}, {"member": "bare W(110)", "note": "Hf(NMe₂)₄ → C₈H₂₃HfN₄* + H*, by C–H scission.", "r²SCAN+rVV10": -0.16, "rev-vdW-DF2": 0.01, "optB88-vdW": -0.23}], "agreement": {"margin": 0.1, "all methods": {"on_each_member's_sign": {"agree": 1, "disagree": 0, "too_close_to_tell": 1}, "on_each_pair's_order": {"agree": 1, "disagree": 0}}, "rev-vdW-DF2 against r²SCAN+rVV10": {"on_each_member's_sign": {"agree": 1, "disagree": 0, "too_close_to_tell": 1}, "on_each_pair's_order": {"agree": 1, "disagree": 0}, "mean_difference": 0.285, "mean_absolute_difference_as_percent_of_the_mean_size": 62.6, "mean_absolute_difference_in_changes_between_members_as_percent_of_their_mean_size": 39.0}, "optB88-vdW against r²SCAN+rVV10": {"on_each_member's_sign": {"agree": 2, "disagree": 0}, "on_each_pair's_order": {"agree": 1, "disagree": 0}, "mean_difference": -0.005, "mean_absolute_difference_as_percent_of_the_mean_size": 14.3, "mean_absolute_difference_in_changes_between_members_as_percent_of_their_mean_size": 22.0}}}]}